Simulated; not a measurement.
{"formula": "BaBiAuSe3", "space_group": "P2_1/m", "property": "spin–orbit splittings at the band edges", "method": {"name": "r²SCAN with spin–orbit coupling", "program": "dft", "known_error": "In our tests on 11 semiconductors with no atom heavier than tellurium, r²SCAN's split-off energies were typically 5% under the measured ones (in Carrier and Wei, arXiv:cond-mat/0403409), while its gaps are usually too narrow, and its spin splittings have had only one test against measurement (Sakano et al., arXiv:1205.3005)."}, "notes": ["The bands, and so the gap, were made self-consistent with spin–orbit coupling, with no atom moved.", "The crystal has an inversion, which with time reversal keeps every level twofold, so no band's spins are split.", "Coordinates of k are in the reciprocal axes of the conventional cell.", "The remaining notes are on the crystal's structure and ground state.", "The ground state's two gaps alone don't show whether spin–orbit coupling has inverted the bands.", "Without spin–orbit coupling, the gap in r²SCAN+rVV10 of a compound of Pb, Bi or Po can be far wider than the real one, as it is in PbTe and Bi₂Te₃.", "With spin–orbit coupling a gap in r²SCAN+rVV10 is usually too narrow, unless the bands are inverted, so it needn't be nearer the real one than the gap without."], "caution": "Some of these results are doubtful; see the notes after them.", "structure": {"cell": {"a": 8.677, "b": 4.278, "c": 9.463, "beta": 104.02}, "sites": [["Ba", "2e", 0.191, 0.25, 0.2516], ["Bi", "2e", 0.6733, 0.25, 0.154], ["Au", "2e", 0.0869, 0.25, 0.5813], ["Se", "2e", 0.1016, 0.25, 0.8752], ["Se", "2e", 0.5596, 0.25, 0.8402], ["Se", "2e", 0.745, 0.25, 0.4759]], "relaxed_in": "r²SCAN+rVV10", "starting_structure": "a calculated one from the Alexandria database"}, "values": {"r²SCAN_gap_without_the_coupling_eV": 0.77, "r²SCAN_gap_with_the_coupling_eV": 0.25, "valence_top_at": "zone-boundary point k = (0, 0, 0.5)", "conduction_bottom_at": "zone-boundary point k = (0.5, 0, −0.5)", "valence_spin_splitting_meV": 0, "valence_spin_splitting_coefficient_α_eV_Å": 0, "conduction_spin_splitting_meV": 0, "conduction_spin_splitting_coefficient_α_eV_Å": 0}, "ground_state": {"method": "r²SCAN+rVV10", "program": "dft", "energy_above_hull_meV_per_atom": 78, "magnetic_order": "none"}, "notes_on_the_results": {"notes": ["In so narrow a gap the coupling may have inverted the bands, which this calculation doesn't check.", "Without the coupling, neither edge is a threefold level that lies clear of the other bands, so no split-off energy is given.", "The remaining notes are on the crystal's structure and ground state.", "Started from a learned potential's guess instead, DFT relaxes the crystal into another form, with space group P2_1/m and 27.75 Å³ per atom, which is 11 meV per atom lower, and which the energy above the hull doesn't count."]}, "run_times": {"this_property": ["r²SCAN single point, 2 runs (12 atoms): 8 s (30 k-points) and 19 s (120 k-points) on 4 vCPUs (AMD EPYC).", "r²SCAN single point with band energies (12 atoms, 72 k-points, bands at 135 k-points): 12 s on 16 vCPUs (AMD EPYC).", "r²SCAN single point with band energies (12 atoms, 72 k-points, bands at 20 k-points): 22 s on 4 vCPUs (AMD EPYC).", "r²SCAN+SOC single point with band energies (12 atoms, 48 k-points, with a search for the band edges over many further k-points): 21 s on 16 vCPUs (AMD EPYC).", "Together these used 12 vCPU-minutes."]}}